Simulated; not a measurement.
{"formula": "Sr3GdCoO6", "space_group": "R-3c", "property": "refractive index and optical absorption", "method": {"name": "r²SCAN+U by independent particles, moved to HSE06's gap, without excitons, local fields, phonons or spin–orbit coupling", "program": "dft", "known_error": "In our test on pyrite, in which so large a shift was set by d levels, this method put the edge of absorption over 1 eV too high."}, "notes": ["In a magnet one shift for all transitions is crude, and those within an ion's own shell, which colour many such crystals, are missing. r²SCAN+U misplaces the f levels of Gd, so the transitions from or to them are unreliable.", "The onsets share the error of HSE06's gap. In our tests on eight compounds of Cr, Fe, Co or Ni without moments, HSE06's gap was always wider than the measured one, by 0.5 to 2.3 eV, about as much as it lay above plain r²SCAN's.", "The remaining notes are on the crystal's structure and ground state.", "In our tests on oxides, the gap in r²SCAN with a U missed measured ones by 0.5 eV on average, and was about as often too wide as too narrow.", "r²SCAN+U can choose the wrong magnetic order, or give one to a crystal that really has none."], "caution": "Some of these results are doubtful; see the notes after them.", "structure": {"cell": {"a": 9.707, "c": 11.252}, "sites": [["Sr", "18e", 0.3692, 0, 0.25], ["Gd", "6a", 0, 0, 0.25], ["Co", "6b", 0, 0, 0], ["O", "36f", 0.0218, 0.1751, 0.3945]], "relaxed_in": "r²SCAN+U (U = 2.3 eV on Co)", "starting_structure": "a guess, made by putting other elements into another crystal's structure, and relaxing or resizing it with learned potentials"}, "values": {"refractive_index_at_long_wavelengths": 2.0, "electronic_permittivity": 4.01, "refractive_index_at_589_nm": 2.05, "refractive_index_at_589_nm_by_polarisation": {"across c": 2.02, "along c": 2.12}, "birefringence_at_long_wavelengths": 0.092, "birefringence_at_589_nm": 0.103, "abbe_number": 28, "onset_of_direct_absorption_at_1_per_μm_eV": 4.42, "onset_above_band_gap_eV": 0.26, "onset_of_direct_absorption_at_10_per_μm_eV": 4.62, "direct_absorption_at_589_nm_per_μm": 0, "efficiency_of_an_ideal_solar_cell_0.5_μm_thick_by_direct_absorption_percent": 0.0}, "ground_state": {"method": "r²SCAN+U", "program": "dft", "energy_above_hull_meV_per_atom": 0, "magnetic_order": "ferromagnetic", "kind_of_order_is_decided_in_this_method": false}, "notes_on_the_results": {"notes": ["The shift to HSE06's gap, of 1.35 eV, is probably set by d or f levels. It would then be false for the other transitions, and this spectrum far from the real one.", "Every transition is moved up by 1.35 eV, which makes the least direct gap 4.20 eV, as in HSE06. The band gap in HSE06 is 4.15 eV, and without phonons nothing is absorbed between the two.", "The transition across r²SCAN+U's least direct gap, at Γ, is forbidden or nearly so: its Kane energy 2|p|²/m is under 0.01 eV. The first transition at that point whose mean Kane energy is 1 eV or more lies 1.12 eV higher.", "The polarisations' onsets lie close together: their spread, from where one reaches 1 per μm to where all do, is 0.02 eV.", "Up to 11 eV, the mean ε₂, smoothed by 0.1 eV, has peaks of 3.3 at 5.3 eV and 5.8 at 7.1 eV.", "If this gap lies between the filled and the empty d levels of Co, HSE06 may overstate it, since in pyrite it sets such levels over 1 eV farther apart than GW does (Zhang and Jiang, 2021, Front. Chem. 9, 747972). The onsets would then be too high, and the index too low.", "The remaining notes are on the crystal's structure and ground state.", "The magnetic order is undecided, since the lowest states are too close to rank with confidence."]}, "run_times": {"this_property": ["HSE06 single point with band energies (22 atoms, 3×3×3 k-mesh, bands at 4 k-points, spin-polarised): 1.9 min on 16 vCPUs (Intel Xeon).", "r²SCAN+U single point with independent-particle optics (22 atoms, 128 k-points, 238 bands, k·p interpolation between the k-points, spin-polarised): 48 s on 16 vCPUs (AMD EPYC).", "r²SCAN+U single point with independent-particle optics (22 atoms, 128 k-points, 1 k-point for the optics, 99 empty bands, spin-polarised): 87 s on 16 vCPUs (Intel Xeon).", "Together these used 66 vCPU-minutes."]}}